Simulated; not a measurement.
{"formula": "BaSrCu2S2F2", "space_group": "P4mm", "property": "Pockels effect", "method": {"name": "r²SCAN perturbation theory for χ⁽²⁾, the Raman tensors, the Born charges and the vibrations at Γ, in a clamped cell at 0 K and at low optical frequency", "program": "The DFT code, with our own scripts for combining those by Veithen, Gonze and Ghosez's formula", "known_error": "In our tests on ten bulk crystals with gaps over 1.5 eV in r²SCAN, a main entry was typically 16% from the measured one and 0.6 to 1.3 times it, but three or four times off against films of AlN and GaN, and other entries were rougher."}, "notes": ["r is in Voigt's notation, with x, y and z along a, b and c. Symmetry gives the entries that aren't listed, and all change sign in the inverted crystal.", "Each largest value is over all polarisations of the light and directions of the field. The field's sense, which isn't given, is the one that makes r positive, and its parts' signs follow that.", "A field E changes the refractive index n by −n³rE/2.", "Copper's filled 3d levels lie too high in r²SCAN, which often makes the gap far too narrow, so the electrons' response may be several times too large.", "The remaining notes are on the crystal's structure and ground state.", "r²SCAN puts Cu's and Ag's filled d levels too high, so such a compound's gap is typically 0.6 to 1.1 eV too narrow, and can close."], "values": {"largest_r_pm_per_V": 1.72, "largest_n3r_pm_per_V": 22.2, "largest_n3r_over_the_permittivity_along_the_field_pm_per_V": 1.92, "of_the_largest_r": {"light_polarised": "at θ = 90° from z, at any φ", "field": "along c", "electrons_part_pm_per_V": 0.7, "ions_part_pm_per_V": 1.02, "clamped_permittivity_along_the_field": 11.6, "vibrations_that_give_most": [{"frequency_cm-1": 310, "part_pm_per_V": 0.43, "kinetic_energy": "81% on F and 10% on S"}, {"frequency_cm-1": 109, "part_pm_per_V": 0.29, "kinetic_energy": "55% on Cu, 26% on Ba and 12% on Sr"}, {"frequency_cm-1": 159, "part_pm_per_V": 0.27, "kinetic_energy": "68% on S and 16% on Cu"}]}, "r_pm_per_V": {"r13": 1.72, "r33": -1.35, "r51": 0.68}, "electrons_parts_pm_per_V": {"r13": 0.7, "r33": 0.03, "r51": 0.96}, "ions_parts_pm_per_V": {"r13": 1.02, "r33": -1.39, "r51": -0.29}, "refractive_indices_for_light_polarised": {"across c": 2.346, "along c": 2.002}}, "structure": {"cell": {"a": 4.012, "c": 8.879}, "sites": [["Ba", "1a", 0, 0, 0], ["Sr", "1b", 0.5, 0.5, 0.3485], ["Cu", "2c", 0.5, 0, 0.6664], ["S", "1a", 0, 0, 0.5169], ["S", "1b", 0.5, 0.5, 0.8195], ["F", "2c", 0.5, 0, 0.1887]], "relaxed_in": "r²SCAN", "starting_structure": "a calculated one from the Open Quantum Materials Database"}, "ground_state": {"method": "r²SCAN", "program": "dft", "energy_above_hull_meV_per_atom": 8, "magnetic_order": "none"}, "notes_on_the_results": {"notes": ["The electrons' response keeps r²SCAN's own gap, which is about 2.0 eV on its k-mesh, though a mesh can miss the band edges. The cell is clamped, as above its acoustic resonances, so the part that a piezoelectric strain adds is left out.", "The product n³r is largest for about the same light and field as r.", "The ratio of n³r to the clamped permittivity along the field is largest for about the same light and field as r."]}, "run_times": {"this_property": ["r²SCAN DFPT Raman tensors and χ⁽²⁾ with their ground state (8 atoms, 108 k-points, 500-point k-mesh for the density and further k-points of its own for the field's response): 96 s on 16 vCPUs (Intel Xeon).", "r²SCAN DFPT Γ-point phonons, permittivity and Born charges with their ground state (8 atoms, 100 k-points, further k-points of its own for the field's response): 37 s on 16 vCPUs (Intel Xeon).", "Together these used 35 vCPU-minutes."]}}